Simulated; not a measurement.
{"formula": "HfCu2Al5", "space_group": "I4/mmm", "property": "relaxed structure and formation energy", "method": {"name": "r²SCAN", "program": "dft", "known_error": "On alloys and other crystals with few anions or none in our tests, it missed measured formation enthalpies by 0.05 eV per atom and volumes by 1.5% on average. Its competing phases and elements may have used any of our builds. Put on one zero, their energies agreed within 0.13 meV per atom in nine of ten, but about one magnetic run in fifty ended in another state."}, "notes": ["A learned potential took the relaxation's first steps, and DFT finished it. No distortion of lower symmetry was looked for, except any that an order of spins or orbitals brings, so the crystal may be unstable against one.", "The values with spin–orbit coupling rest on a further run, with no atom moved. All the others leave it out.", "The hull is built from a list of measured and predicted phases of these elements, in the same method. Most of those were relaxed by a learned potential and then loosely by DFT, which in a few left the potential's cell as it was.", "In our tests the cohesive energies of 22 transition metals missed by 0.4 eV per atom on average, and a compound carries its elements' errors in proportion.", "The states at the Fermi level are averaged over about 0.1 eV.", "A label such as Al1 counts that element's sites, in the structure's order.", "The formation energy is relative to hcp Hf, fcc Cu and fcc Al.", "Our list of phases has no other structure of this formula, so none was compared."], "structure": {"cell": {"a": 4.051, "c": 14.484}, "sites": [["Hf", "2a", 0, 0, 0], ["Cu", "4e", 0, 0, 0.2448], ["Al", "2b", 0, 0, 0.5], ["Al", "8g", 0, 0.5, 0.1429]], "relaxed_in": "r²SCAN", "before_relaxation": {"source": "a calculated one, made by putting other elements into a structure from the Materials Project or the Crystallography Open Database and relaxing it with the learned potential PET-OMat", "space_group": "I4/mmm", "cell": {"a": 4.064, "c": 14.748}, "sites": [["Hf", "2a", 0, 0, 0], ["Cu", "4e", 0, 0, 0.2454], ["Al", "2b", 0, 0, 0.5], ["Al", "8g", 0, 0.5, 0.1417]]}}, "values": {"formation_energy_eV_per_atom": -0.322, "energy_above_hull_meV_per_atom": 24, "cohesive_energy_eV_per_atom": 4.34, "band_gap_eV": 0.0, "states_at_fermi_level_per_eV_per_atom": 0.25, "unenhanced_sommerfeld_coefficient_mJ_per_K2_per_mol_of_atoms": 0.6, "density_g_per_cm3": 6.15, "volume_Å3_per_atom": 14.86, "magnetic_order": "none", "formation_energy_with_spin_orbit_eV_per_atom": -0.322, "band_gap_with_spin_orbit_eV": 0.0, "states_at_fermi_level_with_spin_orbit_per_eV_per_atom": 0.25, "dimensions_of_bonding": 3, "is_polar": false, "nearest_neighbours_Å": {"Cu–Al": 2.51, "Hf–Al": 2.86}, "neighbours": {"Hf": "12 Al (4 at 2.86 and 8 at 2.90 Å) [cuboctahedron]", "Cu": "8 Al (4 at 2.51 and 4 at 2.60 Å) and 4 Cu at 2.87 Å [distorted cuboctahedron]", "Al1": "4 Hf at 2.86 Å and 8 Al at 2.90 Å [cuboctahedron]", "Al2": "4 Cu (2 at 2.51 and 2 at 2.60 Å), 6 Al (4 at 2.86 and 2 at 2.90 Å) and 2 Hf at 2.90 Å"}, "shortest_distances_of_other_pairs_Å": {"Hf–Cu": 3.55}, "lowest_mixture_of_other_formulas": [{"formula": "HfAl3", "space_group": "I4/mmm", "share_of_atoms": 0.389, "formation_energy_eV_per_atom": -0.439, "structure_is_from": "the Materials Project"}, {"formula": "HfCu6Al6", "space_group": "Immm", "share_of_atoms": 0.361, "formation_energy_eV_per_atom": -0.34, "structure_is_from": "Alexandria"}, {"formula": "CuAl2", "space_group": "Fm-3m", "share_of_atoms": 0.25, "formation_energy_eV_per_atom": -0.211, "structure_is_from": "the Materials Project"}], "energy_above_that_mixture_meV_per_atom": 24}, "notes_on_the_results": {"notes": ["The relaxed crystal is itself among the listed phases, one from Alexandria.", "No lower state came from starting with parallel or opposed spins."]}, "run_times": {"relaxation_and_ground_state": ["The learned potential PET-MAD, first guess at the structure, which DFT may not use (8 atoms): 9 s on 4 vCPUs (AMD EPYC).", "r²SCAN single point, 7 runs: from 7 s (8 atoms, 288 k-points, light settings) to 22 s (16 atoms, 144 k-points, spin-polarised, light settings) on 4 vCPUs (AMD EPYC), summing to 80 s.", "r²SCAN single point, 2 runs (16 atoms, 144 k-points, spin-polarised, light settings): 10 s each on 16 vCPUs (AMD EPYC).", "r²SCAN relaxation (8 atoms, 400 k-points, 5 steps): 16 s on 4 vCPUs (AMD EPYC).", "r²SCAN relaxation (8 atoms, 800 k-points, 4 steps): 11 s on 16 vCPUs (AMD EPYC).", "r²SCAN single point with band energies (8 atoms, 400 k-points, bands at 172 k-points): 16 s on 4 vCPUs (AMD EPYC).", "r²SCAN single point with density of states (8 atoms, 147 k-points, 1,176-point k-mesh for the density of states): 14 s on 4 vCPUs (AMD EPYC).", "r²SCAN+SOC single point with density of states (8 atoms, 147 k-points, 1,176-point k-mesh for the density of states): 11 s on 16 vCPUs (AMD EPYC).", "Together these used 20 vCPU-minutes."]}}